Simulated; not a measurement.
{"formula": "Cs2TiI4Cl2", "space_group": "C2/m", "property": "spin–orbit splittings at the band edges", "method": {"name": "r²SCAN with spin–orbit coupling", "program": "dft", "known_error": "In our tests on 11 semiconductors with no atom heavier than tellurium, r²SCAN's split-off energies were typically 5% under the measured ones (in Carrier and Wei, arXiv:cond-mat/0403409), while its gaps are usually too narrow, and its spin splittings have had only one test against measurement (Sakano et al., arXiv:1205.3005)."}, "notes": ["The bands, and so the gap, were made self-consistent with spin–orbit coupling, with no atom moved.", "The crystal has an inversion, which with time reversal keeps every level twofold, so no band's spins are split.", "Coordinates of k are in the reciprocal axes of the conventional cell.", "The remaining notes are on the crystal's structure and ground state.", "The gap of a halide in r²SCAN+rVV10 is typically 25 to 35% too narrow, by our tests.", "With spin–orbit coupling a gap in r²SCAN+rVV10 is usually too narrow, so it needn't be nearer the real one than the gap without."], "structure": {"cell": {"a": 13.059, "b": 7.972, "c": 6.53, "beta": 97.97}, "sites": [["Cs", "4i", 0.3404, 0, 0.6952], ["Ti", "2a", 0, 0, 0], ["I", "8j", 0.0982, 0.2458, 0.7964], ["Cl", "4i", 0.1377, 0, 0.2642]], "relaxed_in": "r²SCAN+rVV10", "starting_structure": "a calculated one from the Alexandria database"}, "values": {"r²SCAN_gap_without_the_coupling_eV": 1.2, "r²SCAN_gap_with_the_coupling_eV": 1.08, "valence_top_at": "Γ", "conduction_bottom_at": "zone-boundary point k = (1, 0, −0.5)", "valence_spin_splitting_meV": 0, "valence_spin_splitting_coefficient_α_eV_Å": 0, "conduction_spin_splitting_meV": 0, "conduction_spin_splitting_coefficient_α_eV_Å": 0}, "ground_state": {"method": "r²SCAN+rVV10", "program": "dft", "energy_above_hull_meV_per_atom": 35, "magnetic_order": "none"}, "notes_on_the_results": {"notes": ["Without the coupling, neither edge is a threefold level that lies clear of the other bands, so no split-off energy is given."]}, "run_times": {"this_property": ["r²SCAN single point, 2 runs (9 atoms): 10 s (30 k-points) and 29 s (135 k-points) on 4 vCPUs (Intel Xeon).", "r²SCAN single point with band energies (9 atoms, 30 k-points, bands at 76 k-points): 10 s on 16 vCPUs (Intel Xeon).", "r²SCAN single point with band energies (9 atoms, 30 k-points, bands at 34 k-points): 29 s on 4 vCPUs (Intel Xeon).", "r²SCAN+SOC single point with band energies (9 atoms, 30 k-points, with a search for the band edges over many further k-points): 24 s on 16 vCPUs (Intel Xeon).", "Together these used 14 vCPU-minutes."]}}